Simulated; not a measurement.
{"formula": "CsPb2BiBr8", "space_group": "P2/m", "property": "spin–orbit splittings at the band edges", "method": {"name": "r²SCAN with spin–orbit coupling", "program": "dft", "known_error": "In our tests on 11 semiconductors with no atom heavier than tellurium, r²SCAN's split-off energies were typically 5% under the measured ones (in Carrier and Wei, arXiv:cond-mat/0403409), while its gaps are usually too narrow, and its spin splittings have had only one test against measurement (Sakano et al., arXiv:1205.3005)."}, "notes": ["The bands, and so the gap, were made self-consistent with spin–orbit coupling, with no atom moved.", "The crystal has an inversion, which with time reversal keeps every level twofold, so no band's spins are split.", "Coordinates of k are in the reciprocal axes of the conventional cell.", "The remaining notes are on the crystal's structure and ground state.", "Without spin–orbit coupling, the gap in r²SCAN+rVV10 of a compound of Pb, Bi or Po can be far wider than the real one, as it is in PbTe and Bi₂Te₃.", "With spin–orbit coupling a gap in r²SCAN+rVV10 is usually too narrow, so it needn't be nearer the real one than the gap without."], "structure": {"cell": {"a": 6.974, "b": 9.379, "c": 7.022, "beta": 90.56}, "sites": [["Cs", "1a", 0, 0, 0], ["Pb", "2l", 0.5, 0.2502, 0.5], ["Bi", "1b", 0, 0.5, 0], ["Br", "2m", 0.2555, 0, 0.584], ["Br", "2n", 0.2306, 0.5, 0.6568], ["Br", "4o", 0.2635, 0.2917, 0.1427]], "relaxed_in": "r²SCAN+rVV10", "starting_structure": "a calculated one from the Alexandria database"}, "values": {"r²SCAN_gap_without_the_coupling_eV": 2.58, "r²SCAN_gap_with_the_coupling_eV": 1.78, "valence_top_at": "zone-boundary point k = (0, 0.5, 0)", "conduction_bottom_at": "near k = (0.5, 0.17, 0)", "valence_spin_splitting_meV": 0, "valence_spin_splitting_coefficient_α_eV_Å": 0, "conduction_spin_splitting_meV": 0, "conduction_spin_splitting_coefficient_α_eV_Å": 0}, "ground_state": {"method": "r²SCAN+rVV10", "program": "dft", "energy_above_hull_meV_per_atom": 91, "magnetic_order": "none"}, "notes_on_the_results": {"notes": ["Without the coupling, neither edge is a threefold level that lies clear of the other bands, so no split-off energy is given."]}, "run_times": {"this_property": ["r²SCAN single point, 2 runs (12 atoms): 5 s (24 k-points) and 10 s (96 k-points) on 4 vCPUs (AMD EPYC).", "r²SCAN single point with band energies, 2 runs (12 atoms, 24 k-points): 11 s (bands at 43 k-points) and 16 s (bands at 65 k-points) on 16 vCPUs (Intel Xeon).", "r²SCAN+SOC single point with band energies (12 atoms, 24 k-points, with a search for the band edges over many further k-points): 15 s on 16 vCPUs (Intel Xeon).", "Together these used 12 vCPU-minutes."]}}